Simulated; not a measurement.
{"formula": "CsCl", "space_group": "Pm-3m", "property": "the electronic and static permittivities, Born charges and optical vibrations at Γ", "method": {"name": "the dielectric response, starting from the crystal as relaxed in r²SCAN+D4", "program": "our DFT code", "run_in": "r²SCAN+D4", "as_run": ["Our DFT code calculated the response to a field by perturbation theory in r²SCAN, and the vibrations at Γ from displacements in r²SCAN+D4, for the relaxed crystal."], "by_quantity": ["birefringence: r²SCAN, of the electrons alone, at long wavelengths; in size", "electronic permittivity: r²SCAN", "refractive index: r²SCAN, of the electrons alone, at long wavelengths"], "in_general": "Perturbation theory gives the electronic permittivity and, except in most magnets, the Born charges. Where it can't take the ground state's functional, another stands in. Harmonic vibrations give the ions' part. Against measurements, r²SCAN's electronic permittivity was typically 5% off (HSE06's 2%), at worst 31% high or 66% low, and the top frequency 3%. Across 120 crystals, r²SCAN's static permittivity was typically 4% off below 20, and 21% above. Our DFT code gives the electrons' response and force constants. A repeat uses VASP. Our own scripts take slopes where runs give only forces or Berry phases, impose symmetry and sum rules, find the modes, and apply Gonze and Lee's formulas."}, "notes": ["Our DFT code calculated the response to a field by perturbation theory in r²SCAN, and the vibrations at Γ from displacements in r²SCAN+D4, for the relaxed crystal."], "values": {"electronic_permittivity": "2.72 (in r²SCAN)", "static_permittivity": 7.2, "refractive_index": "1.65 (in r²SCAN)", "birefringence": "0 (in r²SCAN)", "lowest_optical_vibration_at_Γ_in_cm⁻¹": 98, "highest_vibration_at_Γ_without_the_longitudinal_shift_in_cm⁻¹": 98, "highest_vibration_at_Γ_with_the_longitudinal_shift_in_cm⁻¹": 159}, "structure": {"cell": {"a": 4.123}, "sites": [["Cs", "1a", 0, 0, 0], ["Cl", "1b", 0.5, 0.5, 0.5]], "relaxed_in": "r²SCAN+D4", "starting_structure": "a measured one from the Crystallography Open Database"}, "notes_on_the_results": {"notes": ["Electronic permittivity ε∞, with the ions held: 2.72. Well below the gap and above the vibrations, the mean gives a refractive index of 1.650.", "Born charges in e, as means over directions: Cs +1.31, Cl −1.31.", "Static permittivity, with the ions free and the cell held: 7.17. The ions' part comes from the vibration at 98 cm⁻¹, whose kinetic energy is 79% Cl and 21% Cs.", "Optical vibrations at Γ, without the longitudinal shift, in cm⁻¹: 98* (×3). Those marked * are infrared-active. With the field that a long polar wave brings, the highest frequency in any direction is 159 cm⁻¹."]}, "run_times": {"this_calculation": ["Our DFT code, r²SCAN+D4 finite-difference Γ-point phonons with their ground state (2 atoms, 128 k-points): 5 s on 4 vCPUs (Intel Xeon).", "Our DFT code, r²SCAN DFPT permittivity and Born charges with their ground state (2 atoms, 128 k-points, 128-point k-mesh for the field's response in a reduced basis): 61 s on 4 vCPUs (Intel Xeon).", "Together these used 4.4 vCPU-minutes."]}}